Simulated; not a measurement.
{"formula": "MgS", "space_group": "Fm-3m", "property": "relaxed structure and ground state", "method": {"name": "PBE", "program": "dft", "in_general": "The crystal is relaxed with density functional theory in a plane-wave PAW code, using PBE, a GGA functional, with spin. DFT starts from a learned potential's guess (PET-MAD or PET-OMat) where that lies near the starting structure, and from the starting structure too where the guess goes far. A few collinear magnetic orders are tried wherever a moment survives, and the relaxation keeps the starting symmetry unless such an order lowers it. All this is at 0 K, for perfectly ordered crystals, without zero-point energy, spin–orbit coupling, a Hubbard U or long-range dispersion forces."}, "structure": {"cell": {"a": 5.23}, "sites": [["Mg", "4a", 0, 0, 0], ["S", "4b", 0.5, 0.5, 0.5]], "relaxed_in": "PBE", "starting_structure": "a measured one from the Crystallography Open Database", "before_relaxation": {"space_group": "Fm-3m", "cell": {"a": 5.203}, "sites": [["Mg", "4a", 0, 0, 0], ["S", "4b", 0.5, 0.5, 0.5]]}}, "values": {"volume_Å3_per_atom": 17.88, "density_g_per_cm3": 2.62, "formation_energy_eV_per_atom": -1.443, "band_gap_eV": 2.75, "least_direct_gap_eV": 3.6, "magnetic_order": "none"}, "measured": ["Measured at an unlisted temperature: a = 5.203 Å (Wyckoff, Crystal Structures, volume 1, 1963; COD 9008672). The relaxed volume is 1.6% larger."], "notes_on_the_results": {"notes": ["Relaxed MgS: space group Fm-3m, 2 atoms in the primitive cell, 17.88 Å³ per atom, 2.62 g/cm³", "Neighbours: Mg has 6 S at 2.62 Å [MgS₆ octahedron]. S has 6 Mg at 2.62 Å. The shortest Mg–Mg distance is 3.70 Å.", "Formation energy: −1.443 eV per atom, from hcp Mg (space group P6_3/mmc) and orthorhombic S₈ (space group Fddd).", "Magnetism: no moments survive from a start with parallel spins.", "Band gap (PBE): 2.75 eV, indirect, from Γ to X. The least direct gap is 3.60 eV, at Γ."]}, "run_times": {"this_calculation": ["PBE single point, 2 runs (2 atoms): 1 s (6×6×6 k-mesh, spin-polarised) and 1 s (1,024 k-points) on 4 vCPUs (Intel Xeon).", "PBE relaxation (2 atoms, 6×6×6 k-mesh, 4 steps): 3 s on 4 vCPUs (Intel Xeon).", "PBE single point with band energies, 4 runs (2 atoms, 6×6×6 k-mesh): from 1 s (bands at 68 k-points) to 1 s (bands at 11 k-points) on 4 vCPUs (Intel Xeon), summing to 4 s.", "Together these used 36 vCPU-seconds."]}}